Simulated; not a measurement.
{"formula": "LaMn2PN", "space_group": "Cmcm", "property": "magnetic ground state among collinear orders", "method": {"name": "r²SCAN", "program": "dft", "known_error": "On metals of V to Ni other than oxides and halides in our tests, it told rightly whether a magnet has a net moment or is an antiferromagnet in 82 of 96, made strong magnets' net moments 14% too large on average, and gave moments to 13 of 22 that have no magnetic order. Its competing phases and elements may have used any of our builds. Put on one zero, their energies agreed within 0.13 meV per atom in nine of ten, but about one magnetic run in fifty ended in another state."}, "notes": ["The moments are spins alone, and a site's is that within a sphere whose radius is about 0.4 of its atom's shortest bond.", "Plain r²SCAN's moments in the antiferromagnetic metals that we tested were about right where the measured ones are large, but 1 to 2 μB too high where those are about 2 μB or less. Plain r²SCAN also gives moments, small or large, to many metals that have no magnetic order.", "r²SCAN's large moments on Mn made several metals' volumes over 5% too large in our tests."], "caution": "Some of these results are doubtful; see the notes after them.", "structure": {"cell": {"a": 3.76, "b": 11.422, "c": 7.245}, "sites": [["La", "4c", 0, 0.4588, 0.25], ["Mn", "8f", 0, 0.1654, 0.0571], ["P", "4c", 0, 0.7361, 0.25], ["N", "4a", 0, 0, 0]], "relaxed_in": "r²SCAN", "starting_structure": "a calculated one from the Alexandria database"}, "values": {"magnetic_order": "antiferromagnetic", "kind_of_order_is_decided_in_this_method": true, "net_moment_μB_per_formula_unit": 0.0, "site_moments_μB": {"Mn": [3.05, -3.05]}, "list_of_orders": [{"order": "spins opposed in all of the Mn–Mn pairs at 2.70 Å, none at 2.76 Å and all at 3.96 Å", "energy_meV_per_magnetic_atom": -245}, {"order": "the ground state's order (spins opposed in none of the Mn–Mn pairs at 2.70 Å, all at 2.76 Å and all at 3.96 Å)", "energy_meV_per_magnetic_atom": -237}, {"order": "spins opposed in all of the Mn–Mn pairs at 2.70 Å, none at 2.76 Å and none at 3.96 Å", "energy_meV_per_magnetic_atom": -188}, {"order": "spins opposed in half of the Mn–Mn pairs at 2.70 Å, none at 2.76 Å and all at 3.96 Å", "energy_meV_per_magnetic_atom": -172}, {"order": "parallel spins", "energy_meV_per_magnetic_atom": 0}]}, "ground_state": {"method": "r²SCAN", "program": "dft", "energy_above_hull_meV_per_atom": 0}, "notes_on_the_results": {"notes": ["By their coarse meshes of k-points, the list's energies can be several meV off.", "Spins are opposed in all of the Mn–Mn pairs at 2.80 Å and in none at 2.82 Å. The pairs that N bridges at over 140° are Mn–N–Mn at 3.87 Å (180°), all opposed.", "This is the lowest state found from 19 collinear starts. The list's distances and energies, per Mn, are from rougher runs with fewer k-points, on the structure relaxed from parallel spins. With the two compared states relaxed and with the full k-points, this state lies 284 meV per Mn below parallel spins. The order that is lowest in the list ends 9.3 meV per Mn above this one. The list leaves out further states, from −166 up."]}}